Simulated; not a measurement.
{"formula": "MoMnPt6", "space_group": "P4/mmm", "property": "optical response and colour of a metal", "method": {"name": "r²SCAN", "program": "dft", "known_error": "In our tests on 21 metals, its reflectance near 633 nm missed the measured one by 4 percentage points in the median, but by 19 to 28 in copper, TiN and AuAl₂, and in an earlier test by 38 in VN."}, "notes": ["The spectrum is that of independent particles, without local fields or spin–orbit coupling. The free electrons' damping isn't calculated, but taken as 0.1 eV. The transitions between bands are smeared by 0.1 eV, and their lifetimes, which would smooth peaks and dips, are left out.", "A reflectance is a flat surface's at normal incidence, and the colour is that of its mirror reflection in daylight. They and ε are means over polarisations. The film is free-standing and has that mean ε, and the sunlight is AM1.5G. The sphere is far smaller than the wavelength, and a value for a range is a mean over photon energy.", "These are the figures of the magnetic order that is given, and can change much with that order. The plasma energy and colour can be far off if the moments are false.", "The lowest plasmon is taken as the first energy at which ε₁ rises through zero with an ε₂ under 2, or under 5 if that zero is sharp.", "The remaining notes are on the crystal's structure and ground state.", "r²SCAN can give a metal moments that are too large, or that the real one lacks, and can choose the wrong order."], "values": {"unscreened_plasma_energy_of_free_electrons_eV": 3.74, "least_unscreened_plasma_energy_over_polarisations_eV": 2.79, "polarisation_of_plasmon_and_onset": "across c", "lowest_plasmon_eV": null, "interband_onset_eV": null, "reflectance_percent": {"450 nm": 63, "550 nm": 67, "633 nm": 65, "650 nm": 65}, "permittivity_at_633_nm": {"ε1": -2.0, "ε2": 39}, "interband_ε2": {"0.5 eV": 61, "0.75 eV": 63, "1 eV": 53, "1.25 eV": 47, "1.5 eV": 57, "2 eV": 39, "3 eV": 25, "5 eV": 6.5}, "plasmonic_quality_−ε1/ε2_at_633_nm": 0.05, "colour_CIELAB": {"L*": 85, "a*": -1, "b*": 2, "C*": 3}, "sunlight_absorbed_by_an_opaque_piece_percent": 34, "daylight_through_a_10_nm_film_percent": 11, "width_of_hyperbolic_range_eV": 0.0, "absorption_of_a_small_sphere_in_water_um2_per_um3": {"400 to 700 nm": 8.7, "700 to 1350 nm": 2.5}, "mean_interband_ε2_from_800_to_2500_nm": 56}, "structure": {"cell": {"a": 3.932, "c": 7.842}, "sites": [["Mo", "1a", 0, 0, 0], ["Mn", "1b", 0, 0, 0.5], ["Pt", "1c", 0.5, 0.5, 0], ["Pt", "1d", 0.5, 0.5, 0.5], ["Pt", "4i", 0, 0.5, 0.2456]], "relaxed_in": "r²SCAN", "starting_structure": "a calculated one, made by putting other elements into a structure from the Materials Project or the Crystallography Open Database and relaxing it with the learned potential PET-OMat"}, "ground_state": {"method": "r²SCAN", "program": "dft", "energy_above_hull_meV_per_atom": 14, "magnetic_order": "ferromagnetic"}, "notes_on_the_results": {"notes": ["The free electrons' plasma energy is 3.74 eV (4.1 across c and 2.8 along c). The plasmon is given for light polarised across c, where the crystal conducts best. That polarisation's ε₁ first rises through zero at 0.56 eV, but with an ε₂ of 72 that is too damped to count as a plasmon. That polarisation has no plasmon up to 24 eV.", "Up to 8 eV, the mean ε₂ of the transitions between bands has a local peak of 58 at 1.5 eV. For light polarised across c, the ε₂ of the transitions between bands is already over 1 at 0.3 eV, the lowest energy that is looked at, so no onset is given.", "At 633 nm, by axis, ε is −4.4 + 39i across c and 2.8 + 38i along c. Depending on the polarisation, it reflects 66% across c and 63% along c, a contrast of 3 points.", "The absorption of a small sphere of it in water has no strong, clear peak between 0.5 and 5 eV, but rises to 79 μm² per μm³ by 5 eV. The sphere's plasmon needs ε₁ near −3.5 and a small ε₂.", "From 1.82 eV to 2.18 eV, ε₁ is negative for one polarisation and positive for another, and that is the widest of several such stretches. But to count as hyperbolic it has to be larger in size than ε₂ in both, and no such range is 0.05 eV wide. Within that stretch it comes nearest at 2.04 eV, where ε is −5.0 + 39i across c and 4.5 + 39i along c."]}, "run_times": {"this_property": ["r²SCAN single point with independent-particle optics (8 atoms, 800 k-points, 400-point k-mesh for the optics, 151 bands, k·p interpolation between the k-points, spin-polarised): 3.9 min on 4 vCPUs (AMD EPYC)."]}}